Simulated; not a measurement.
{"material": "amorphous Y₀.₈Zr₀.₂O₁.₆ on 4H-SiC", "family": "amorphous insulators on GaN and silicon carbide", "design": {"channel": "4H-SiC", "host": "Y", "guest": "Zr", "share": 0.2, "nitrogen": 0}, "what": "band alignment of amorphous Y₀.₈Zr₀.₂O₁.₆ on 4H-SiC(0001)", "method": "The line-up is the mean of 10 stacks in r²SCAN, and the insulator's edges are the median of 6 vibrating cells in dielectric-dependent PBE0. All were quenched with the learned potential PET-MAD. The channel's edges are HSE06's, with spin–orbit coupling. The code is our DFT code, but for the channel's lattice and spin–orbit shift and the permittivity, which are VASP's. The interfaces are abrupt, with no interlayer. A stack has a gap if r²SCAN gives it over 0.3 eV at its one k-point. The others are averaged in, and the barriers are unsound if they are the majority. The optical permittivity is from r²SCAN in VASP.", "check_against_measurements": {"summary": "Barriers for holes were compared with 18 photoemission values from three groups, mostly of simple oxides on GaN. A change of insulator within one group's values was 0.63 eV off, against 1.03 eV for predicting no change, but among the metal oxides alone it was hardly better than predicting no change. Barriers for electrons failed the same check (1.6 eV off, no better than no change), and oxynitrides, the interface's own dipole and the other properties are unchecked.", "properties": {"barrier for holes": {"bar": "missed, with an error in a change of 0.63 eV, where 0.5 was allowed and predicting no change gives 1.03", "least_change_taken_as_resolved": "0.65 eV"}}, "failed": {"barrier for electrons": "an error in a change of 1.63 eV, against a bar of 0.50 and 1.60 for predicting no change"}}, "known_limit": "Against 12 measured cases on GaN and SiC, ten of this method's conduction edges were within about 0.8 eV, as often high as low. MgO's was about 3 eV too low, and that of an oxide of Al and Ti 1.5 eV too high. So a change in the barrier for electrons between insulators was no better than predicting none.", "caveats": ["By our own rule, a cell is partly crystallised if its cations' strongest Bragg peak is over half a perfect crystal's. Glassy ones have 0.15 to 0.4 of it, and some lie between.", "The hybrid's gaps of these glasses can miss those of real films by about 2 eV either way. Silica's is 9.9 eV against a measured 8.9 (Afanas'ev and Stesmans, 2000), and MgO's barriers on GaN are 2.3 eV for holes and 0.1 for electrons, against a measured 1.2 and 2.8 (Supardan and colleagues, 2019)."], "caution": "Some of these results are doubtful; see the notes after them.", "percent_of_stacks_with_a_gap": 100.0, "channel_gap_ev": 3.137, "values": {"electron_barrier_ev": -0.248, "hole_barrier_ev": 2.717, "insulator_gap_ev": 5.606, "density_g_cm3": 5.006, "optical_permittivity": 3.88}, "standard_errors_of_sampling": {"electron_barrier_ev": 0.114, "hole_barrier_ev": 0.11, "insulator_gap_ev": 0.072, "density_g_cm3": 0.031, "optical_permittivity": 0.022}, "partly_crystallised_but_counted_with_the_rest": {"stacks": "5 of 10", "cells_of_the_glass": "0 of 6"}, "definitions": "The barrier for holes is the channel's valence edge less the insulator's, and that for electrons is the insulator's conduction edge less the channel's. By our own rule, the glass's valence edge passes over one filled level for every 20 anions, which in oxides usually puts it 0.2 to 0.7 eV under the highest, and with nitrogen can put it further. Its conduction edge passes over up to as many empty levels that are spread over fewer than ten atoms.", "notes_on_the_results": {"caveats": ["Half or more of this design's stacks partly crystallised, so its mean barriers aren't those of a wholly amorphous insulator."]}, "run_times": ["r²SCAN and HSE06 on the channel's crystal in our DFT code (8 atoms): 8 s on 16 vCPUs (Intel Xeon).", "melt, quench and vibrations of the glass with PET-MAD, 6 runs (104 atoms): 812 to 2,100 s each on 4 vCPUs (AMD EPYC, Intel Xeon).", "r²SCAN relaxation of the glass in our DFT code, 6 runs (104 atoms): 89 to 534 s each on 16 vCPUs (AMD EPYC).", "levels of the glass in our DFT code, once with HSE06 and twice with dielectric-dependent PBE0, 6 runs (104 atoms): 220 to 393 s each on 16 vCPUs (AMD EPYC).", "melt and quench of the insulator on the channel with PET-MAD, 10 runs (271 atoms): 787 to 5,941 s each on 16 vCPUs (AMD EPYC, Intel Xeon).", "r²SCAN relaxation of the stack in our DFT code, 10 runs (367 atoms): 215 to 687 s each on 16 vCPUs (AMD EPYC, Intel Xeon)."]}